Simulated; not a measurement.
{"title": "an adsorbed AuF taking F from the terrace, and leaving as AuF₂, on Au(111) with 4 F on the cell's terrace", "sort": "a metal adatom's uptake of a ligand, and its desorption", "process": "chemical etching, by neutral molecules or atoms in a vacuum, with no ions, light or solvent", "equation": "*AuF + *F → AuF₂(g)", "notation": "A star marks an atom or group that is bound to the metal, and (g) one molecule in the gas. The adatom is written with every ligand that touches it, whether or not that also touches the terrace.", "surface": "Au(111), with one Au adatom as *AuF, and 4 further F on the terrace in each cell (3.4 per nm²). A learned potential relaxed 240 arrangements, and DFT 3 of the lowest that have just those ligands on the adatom, a further F near it and a whole terrace. The lowest that kept those ligands and the terrace in DFT began the search for paths. But the energies count from a form that r²SCAN+rVV10 puts about 0.10 eV lower. It came from a later check, which compared the minima that DFT had already met with any new ones that a learned potential proposed and DFT relaxed, with the further F at any distance. Another may be lower still.", "series": [{"series": "A metal's adatom takes a ligand from the terrace and desorbs (the element that it takes: F; the atoms of that element that it already has: 1; its other ligands, which are O atoms: 0; the atoms of that element on the cell's terrace: 4)", "what_changes": "the metal and its face", "here": "Au on Au(111)"}, {"series": "A metal's adatom takes a ligand from the terrace and desorbs (the metal and its face: Au on Au(111); the atoms of that element that it already has: 1; its other ligands, which are O atoms: 0; the atoms of that element on the cell's terrace: 4)", "what_changes": "the element that it takes", "here": "F"}, {"series": "A metal's adatom takes a ligand from the terrace and desorbs (the metal and its face: Au on Au(111); the element that it takes: F; its other ligands, which are O atoms: 0; the atoms of that element on the cell's terrace: 4)", "what_changes": "the atoms of that element that it already has", "here": 1}, {"series": "A metal's adatom takes a ligand from the terrace and desorbs (the metal and its face: Au on Au(111); the element that it takes: F; the atoms of that element that it already has: 1; its other ligands, which are O atoms: 0)", "what_changes": "the atoms of that element on the cell's terrace", "here": 4}], "method": {"slab": "The slab was cut from the bulk crystal, with 4 atomic layers. The lowest 2 are held at the bulk's places. For this record DFT relaxed all but the 32 held atoms of the slab's 70 (Au₆₅F₅), in a periodic cell of 11.60 by 11.60 Å at 120° (1.16 nm²) that is 25 Å high.", "dft": "Plane-wave PAW DFT, with a cutoff of 570 eV (around which the plane waves fade out), a 4×4 mesh of k-points shifted from Γ by 0.5 and 0.5 of a step, Gaussian smearing of 0.2 eV and a dipole correction. Each gas is one molecule in a box, at the same cutoff. Structures were converged on r²SCAN+rVV10's own forces, to 0.03 eV/Å unless a doubt says otherwise, by our optimiser, in which a learned potential only chooses the next point. Each energy is then a single point with a search for lower electronic states, magnetic ones included. The values in rev-vdW-DF2 and RPBE are such single points on r²SCAN+rVV10's structures, and not those methods' own minima or saddles. RPBE has no dispersion term, so can put a state that dispersion binds, as it does a large adsorbed molecule, far too high.", "search": "Paths were searched with the potential PET-MAD (PET-MAD-S 1.6, learned from r²SCAN without spin), with D3(BJ) added. From 2 choices of reacting atoms it relaxed 379 poses with the bonds half made, tried to climb from 8 of them to saddles, and drove the bonds from 40 other starts, and found 42 paths, repeats included. The choices were of these sorts: with F pulled along the terrace; with F pulled off the terrace. 5 of the lowest paths were then tried in DFT. Each saddle has a negative curvature in DFT, and was followed down on both sides. A lower path, or another reaction altogether, may exist. Beside those counts, a second search from 45 new starts, with another learned potential, offered DFT two further paths. DFT's choice at that stage came from it. The path from those searches leaves out a move of over 1 Å on the terrace. So a learned potential tried 263 hops, turns and uptakes, in search of a whole route, with any minima that the terrace's symmetry or an exchange of like atoms relates taken as one. DFT sized 1 route, by a few steps of relaxation at new minima, and across the proposed modes of new saddles. The record gives the best that DFT then followed, with each saddle converged and followed down on both sides. Not every saddle's vibrations were calculated, and at those without, only a few directions were tested for a second negative curvature.", "zero_point_terms": "They are harmonic, from the vibrations of 8 atoms at and around the reacting bonds, with all the others held.", "warnings": "The optimiser's points go through the program's interface for dynamics, which can warn of a trajectory's energy whenever the search jumps to an unrelated structure. A real change of electronic state at a given structure shows against its single point, and is then listed as a doubt."}, "known_errors": ["This sort of step hasn't been checked against measurements. In a related check of 14 measured bonds of H, O, Cl and I atoms to metals, r²SCAN+rVV10 overbound by a mean 12% (28% in the four with a halogen), where RPBE erred by 5%.", "In 25 such steps whose site and path were searched again, from other seeds and harder, the barrier moved by a mean 0.09 eV (16%). It fell by 0.1 to 0.2 eV in four, and rose by 0.1 to 0.5 eV in six. ", "Energies are electronic ones, extrapolated to no smearing, with no zero-point, thermal or entropy terms and no spin–orbit coupling. They hold for this slab and coverage, and the slab's size wasn't varied for this case.", "The adatom stands for one that a step edge, an ion or earlier etching has supplied, and the cost of making it isn't included. Real metals often etch through a thicker reacted layer, or as dimers and trimers, which weren't calculated."], "doubts": ["The leaving molecule has an open shell, for which semilocal DFT without spin–orbit coupling is less sure. That bears only on the energies to the gas.", "The slab lacks the real face's herringbone reconstruction.", "Some of these results are doubtful; see the notes after them."], "reacting_bonds": {"mechanism_searched": "The adatom binds one more F, which may also stay bound to the terrace. The path ends at the adsorbed AuF₂, if that has a minimum, and the desorption is then given only as an energy.", "bonds_to_form": ["Au65–F67"], "bonds_free_to_break_or_stay": ["Au54–F67", "Au58–F67"]}, "outcome": "7 saddles were found on the path. The step's largest rise is from the path's end to the products apart. At the path's end the new ligand is clear of the terrace.", "values": [{"quantity": "barrier", "definition": "The energy of saddle 7 less that of the surface before the step. It's the path's largest rise from a minimum to a later saddle.", "eV": {"r²SCAN+rVV10": 0.29, "rev-vdW-DF2": 0.27, "RPBE": 0.3}, "agreement": "The slab's 2 methods with dispersion span 0.02 eV, or 7% of r²SCAN+rVV10's value.", "zero_point_term_to_add_eV": {"r²SCAN+rVV10": -0.02}}, {"quantity": "reverse barrier", "definition": "The energy of saddle 7 less that of the path's end. It's the largest such rise on the way back from the path's end, from a minimum that has the new bond, and before any clearly lower one that lacks it.", "eV": {"r²SCAN+rVV10": 0.93, "rev-vdW-DF2": 0.89, "RPBE": 0.91}, "agreement": "The slab's 2 methods with dispersion span 0.04 eV, or 4% of r²SCAN+rVV10's value.", "zero_point_term_to_add_eV": {"r²SCAN+rVV10": -0.03}}, {"quantity": "largest rise", "definition": "Each method's own largest rise from one state to a later one, between the reactants and the products, among the states that it calculated. In r²SCAN+rVV10 it's from the path's end to the products apart.", "eV": {"r²SCAN+rVV10": 2.78, "rev-vdW-DF2": 2.31, "RPBE": 1.34}, "agreement": "The slab's 2 methods with dispersion span 0.47 eV, or 17% of r²SCAN+rVV10's value.", "zero_point_term_to_add_eV": {"r²SCAN+rVV10": -0.01}}, {"quantity": "reaction energy", "definition": "The energy of the products apart less that of the surface before the step. It's negative where the step releases energy. The surface after is the lowest of 3 relaxed forms.", "eV": {"r²SCAN+rVV10": 2.15, "rev-vdW-DF2": 1.69, "RPBE": 0.73}, "agreement": "The slab's 2 methods with dispersion agree on the sign, and span 0.46 eV, or 21% of r²SCAN+rVV10's value. RPBE, without dispersion, has the same sign as r²SCAN+rVV10.", "zero_point_term_to_add_eV": {"r²SCAN+rVV10": 0.0}}, {"quantity": "reaction energy before anything leaves", "definition": "The energy of the path's end less that of the surface before the step. The path's end may not be the adsorbed product's lowest form.", "eV": {"r²SCAN+rVV10": -0.64, "rev-vdW-DF2": -0.62, "RPBE": -0.61}, "agreement": "The slab's 2 methods with dispersion agree on the sign, and span 0.02 eV, or 3% of r²SCAN+rVV10's value. RPBE, without dispersion, has the same sign as r²SCAN+rVV10.", "zero_point_term_to_add_eV": {"r²SCAN+rVV10": 0.02}}, {"quantity": "desorption energy of what leaves", "definition": "The energy of the products apart less that of the path's end. It includes the surface's relaxation afterwards, and no barrier to it was searched for. The path's end may not be the adsorbed product's lowest form.", "eV": {"r²SCAN+rVV10": 2.78, "rev-vdW-DF2": 2.31, "RPBE": 1.34}, "agreement": "The slab's 2 methods with dispersion agree on the sign, and span 0.47 eV, or 17% of r²SCAN+rVV10's value. RPBE, without dispersion, has the same sign as r²SCAN+rVV10.", "zero_point_term_to_add_eV": {"r²SCAN+rVV10": -0.01}}], "rate_constants": {"about": "log₁₀ of rates in s⁻¹ over one saddle at one site, by harmonic transition-state theory. Each takes its method's energies, and r²SCAN+rVV10's quantum vibrations of the atoms that the zero-point terms cover, with those under 50 cm⁻¹ raised to that. The spread is that of the methods with dispersion. It isn't the whole error, since tunnelling, other paths, anharmonic motion and the other atoms' entropy are left out. None is given where a barrier is too low for the theory, or from a molecule that the method binds by under 3kT. They haven't been checked against measurements, and aren't rates of growth or etching.", "tables": [{"of": "From the surface before the step over saddle 7. The products lie above this saddle, so the whole step can be far slower.", "rates": [{"celsius": 25, "log10_per_second": {"r²SCAN+rVV10": 8.1, "rev-vdW-DF2": 8.5, "RPBE": 7.9}, "spread_in_decades": 0.4}, {"celsius": 250, "log10_per_second": {"r²SCAN+rVV10": 10.2, "rev-vdW-DF2": 10.4, "RPBE": 10.0}, "spread_in_decades": 0.2}, {"celsius": 600, "log10_per_second": {"r²SCAN+rVV10": 11.3, "rev-vdW-DF2": 11.4, "RPBE": 11.2}, "spread_in_decades": 0.1}]}, {"of": "Backwards from the path's end over saddle 7.", "rates": [{"celsius": 25, "log10_per_second": {"r²SCAN+rVV10": -2.2, "rev-vdW-DF2": -1.7, "RPBE": -2.0}, "spread_in_decades": 0.5}, {"celsius": 250, "log10_per_second": {"r²SCAN+rVV10": 4.4, "rev-vdW-DF2": 4.8, "RPBE": 4.6}, "spread_in_decades": 0.4}, {"celsius": 600, "log10_per_second": {"r²SCAN+rVV10": 8.0, "rev-vdW-DF2": 8.2, "RPBE": 8.1}, "spread_in_decades": 0.2}]}]}, "notes": ["In the surface after the step the other adsorbed F atoms are in the lowest arrangement that was relaxed for this record, so the energies to the gas include their rearranging.", "A separate search found no form of the adsorbed product that lies more than 0.05 eV below the path's end in r²SCAN+rVV10.", "rev-vdW-DF2's values are less sure, since the program warned of the leaving gas (fractionally occupied shell)."], "states": {"about": "All of these are r²SCAN+rVV10's, unless a key names another method. An atom's number is its place in the cell, and a bonded neighbour is any atom within about 1.3 times the sum of the covalent radii, which at a saddle can be a mere contact. Energies count from the surface before the step, with any arriving gas far away. An imaginary wavenumber is from DFT's curvature along a direction that the optimiser's model gave, so its size is a lower limit. Atoms' moments are Hirshfeld's. Where a molecule has no bound empty level, its LUMO is a state of its box. A d band's centre is taken from 10 eV below the Fermi level to 5 eV above. The dipole is the whole cell's, and is positive where its positive end is on top.", "in_order": [{"state": "the surface before the step", "is": "a minimum", "energy_eV": 0.0, "lengths_Å": {"Au65–F67": 4.94, "Au54–F67": 2.28, "Au58–F67": 3.41}, "bonded_neighbours_Å": {"Au54": "F67 2.28, 8 Au at 2.77 to 3.05", "Au58": "F69 2.33, 8 Au at 2.77 to 3.10", "Au65": "F66 1.94, Au49 2.68, Au52 2.68, Au53 2.70", "F67": "Au54 2.28, Au59 2.29"}, "bader_charges_e": {"Au54": 0.19, "Au58": 0.17, "Au65": 0.38, "F67": -0.63}, "work_function_eV": 7.12, "d_band_centres_from_the_fermi_level_eV": {"Au54": -3.58, "Au58": -3.6, "Au65": -2.9}, "dipole_e_Å": -1.2}, {"state": "the path's start", "is": "a minimum", "energy_eV": 0.0, "lengths_Å": {"Au65–F67": 4.94, "Au54–F67": 2.28, "Au58–F67": 3.41}}, {"state": "saddle 1", "is": "a saddle", "energy_eV": 0.09, "lengths_Å": {"Au65–F67": 4.96, "Au54–F67": 2.28, "Au58–F67": 3.53}, "angles_deg": {"Au54–F67–Au65": 48, "Au58–F67–Au65": 68}, "imaginary_wavenumber_per_cm": 46, "bonded_neighbours_Å": {"Au54": "F67 2.28, 8 Au at 2.75 to 3.05", "Au58": "9 Au at 2.85 to 2.99", "Au65": "F66 1.94, Au49 2.68, Au52 2.68, Au53 2.70", "F67": "Au54 2.28, Au59 2.29"}, "bader_charges_e": {"Au54": 0.19, "Au58": 0.04, "Au65": 0.38, "F67": -0.62}, "work_function_eV": 7.18, "dipole_e_Å": -1.24, "other_bonds_since_the_reactants": "Au58–F69 parted"}, {"state": "intermediate 1", "is": "a minimum", "energy_eV": 0.07, "lengths_Å": {"Au65–F67": 5.0, "Au54–F67": 2.28, "Au58–F67": 3.55}, "other_bonds_since_the_reactants": "Au61–F69 formed, and Au58–F69 parted"}, {"state": "saddle 2", "is": "a saddle", "energy_eV": 0.09, "lengths_Å": {"Au65–F67": 5.01, "Au54–F67": 2.29, "Au58–F67": 3.57}, "angles_deg": {"Au54–F67–Au65": 47, "Au58–F67–Au65": 67}, "imaginary_wavenumber_per_cm": 41, "bonded_neighbours_Å": {"Au54": "F67 2.29, 8 Au at 2.76 to 3.10", "Au58": "9 Au at 2.81 to 2.93", "Au65": "F66 1.94, Au49 2.67, Au52 2.68, Au53 2.70", "F67": "Au54 2.29, Au59 2.31, Au55 2.35"}, "bader_charges_e": {"Au54": 0.18, "Au58": 0.02, "Au65": 0.38, "F67": -0.63}, "work_function_eV": 7.19, "dipole_e_Å": -1.24, "other_bonds_since_the_reactants": "Au61–F69 formed, and Au58–F69 parted"}, {"state": "intermediate 2", "is": "a minimum", "energy_eV": 0.08, "lengths_Å": {"Au65–F67": 4.98, "Au54–F67": 2.29, "Au58–F67": 3.55}, "other_bonds_since_the_reactants": "Au61–F69 formed, and Au57–F69 and Au58–F69 parted"}, {"state": "saddle 3", "is": "a saddle", "energy_eV": 0.08, "lengths_Å": {"Au65–F67": 4.98, "Au54–F67": 2.3, "Au58–F67": 3.58}, "angles_deg": {"Au54–F67–Au65": 47, "Au58–F67–Au65": 67}, "imaginary_wavenumber_per_cm": 35, "bonded_neighbours_Å": {"Au54": "F67 2.30, Au53 2.77, Au37 2.79, Au58 2.83, Au49 2.84, Au50 2.84, Au42 2.91, Au38 2.92", "Au58": "9 Au at 2.78 to 2.93", "Au65": "F66 1.94, Au49 2.67, Au52 2.68, Au53 2.70", "F67": "Au54 2.30, Au59 2.32, Au55 2.34"}, "bader_charges_e": {"Au54": 0.18, "Au58": 0.02, "Au65": 0.38, "F67": -0.63}, "work_function_eV": 7.17, "dipole_e_Å": -1.23, "other_bonds_since_the_reactants": "Au61–F69 formed, and Au57–F69 and Au58–F69 parted"}, {"state": "intermediate 3", "is": "a minimum", "energy_eV": 0.05, "lengths_Å": {"Au65–F67": 4.96, "Au54–F67": 2.29, "Au58–F67": 3.61}, "other_bonds_since_the_reactants": "Au57–F68 and Au61–F69 formed, and Au57–F69 and Au58–F69 parted"}, {"state": "saddle 4", "is": "a saddle", "energy_eV": 0.21, "lengths_Å": {"Au65–F67": 4.91, "Au54–F67": 2.26, "Au58–F67": 3.52}, "angles_deg": {"Au54–F67–Au65": 49, "Au58–F67–Au65": 69}, "imaginary_wavenumber_per_cm": 53, "bonded_neighbours_Å": {"Au54": "F67 2.26, Au37 2.78, Au53 2.78, Au58 2.81, Au50 2.84, Au49 2.85, Au42 2.92, Au38 2.93", "Au58": "9 Au at 2.78 to 3.01", "Au65": "F66 1.94, Au49 2.67, Au52 2.68, Au53 2.70", "F67": "Au54 2.26, Au59 2.34, Au55 2.39"}, "bader_charges_e": {"Au54": 0.2, "Au58": 0.06, "Au65": 0.4, "F67": -0.63}, "work_function_eV": 7.2, "dipole_e_Å": -1.25, "other_bonds_since_the_reactants": "Au57–F68 and Au61–F69 formed, and Au56–F68, Au57–F69, Au58–F69 and Au60–F68 parted"}, {"state": "intermediate 4", "is": "a minimum", "energy_eV": 0.01, "lengths_Å": {"Au65–F67": 4.8, "Au54–F67": 2.26, "Au58–F67": 3.44}, "other_bonds_since_the_reactants": "Au57–F68, Au58–F68 and Au61–F69 formed, and Au56–F68, Au57–F69, Au58–F69 and Au60–F68 parted"}, {"state": "saddle 5", "is": "a saddle", "energy_eV": 0.27, "lengths_Å": {"Au65–F67": 4.96, "Au54–F67": 2.31, "Au58–F67": 3.55}, "angles_deg": {"Au54–F67–Au65": 45, "Au58–F67–Au65": 67}, "imaginary_wavenumber_per_cm": 35, "bonded_neighbours_Å": {"Au54": "F67 2.31, Au53 2.79, Au37 2.79, Au50 2.79, Au49 2.80, Au58 2.80, Au38 2.94, Au42 2.95", "Au58": "F68 2.29, 8 Au at 2.77 to 3.09", "Au65": "F66 1.94, Au49 2.68, Au53 2.68, Au52 2.69", "F67": "Au55 2.29, Au54 2.31, Au59 2.37"}, "bader_charges_e": {"Au54": 0.19, "Au58": 0.17, "Au65": 0.39, "F67": -0.64}, "work_function_eV": 7.19, "dipole_e_Å": -1.25, "other_bonds_since_the_reactants": "Au50–F69, Au57–F68, Au58–F68, Au61–F69 and Au62–F68 formed, and Au56–F68, Au57–F69, Au58–F69, Au60–F68 and Au62–F69 parted"}, {"state": "intermediate 5", "is": "a minimum", "energy_eV": 0.06, "lengths_Å": {"Au65–F67": 4.84, "Au54–F67": 2.27, "Au58–F67": 3.47}, "other_bonds_since_the_reactants": "Au50–F69, Au57–F68, Au58–F68, Au61–F69, Au62–F70 and Au63–F70 formed, and Au50–F70, Au56–F68, Au57–F69, Au58–F69 and Au60–F68 parted"}, {"state": "saddle 6", "is": "a saddle", "energy_eV": 0.19, "lengths_Å": {"Au65–F67": 3.93, "Au54–F67": 2.22, "Au58–F67": 2.29}, "angles_deg": {"Au54–F67–Au65": 73, "Au58–F67–Au65": 102}, "imaginary_wavenumber_per_cm": 44, "bonded_neighbours_Å": {"Au54": "F67 2.22, 9 Au at 2.73 to 2.98", "Au58": "F67 2.29, 8 Au at 2.79 to 3.05", "Au65": "F66 1.94, Au53 2.68, Au52 2.68, Au49 2.68", "F67": "Au54 2.22, Au58 2.29"}, "bader_charges_e": {"Au54": 0.21, "Au58": 0.3, "Au65": 0.38, "F67": -0.62}, "work_function_eV": 7.2, "dipole_e_Å": -1.26, "other_bonds_since_the_reactants": "Au50–F69, Au57–F68, Au61–F69, Au62–F68 and Au63–F70 formed, and Au50–F70, Au56–F68, Au57–F69, Au58–F69, Au59–F67 and Au60–F68 parted"}, {"state": "intermediate 6", "is": "a minimum", "energy_eV": 0.14, "lengths_Å": {"Au65–F67": 3.16, "Au54–F67": 2.24, "Au58–F67": 2.34}, "other_bonds_since_the_reactants": "Au50–F69, Au57–F68, Au58–F68, Au61–F69, Au62–F68 and Au63–F70 formed, and Au50–F70, Au56–F68, Au57–F69, Au58–F69, Au59–F67 and Au60–F68 parted"}, {"state": "saddle 7", "is": "a saddle", "energy_eV": 0.29, "lengths_Å": {"Au65–F67": 2.54, "Au54–F67": 2.27, "Au58–F67": 2.86}, "angles_deg": {"Au54–F67–Au65": 113, "Au58–F67–Au65": 134}, "imaginary_wavenumber_per_cm": 94, "bonded_neighbours_Å": {"Au54": "F67 2.27, 8 Au at 2.74 to 2.96", "Au58": "F68 2.25, 8 Au at 2.76 to 3.08", "Au65": "F66 1.97, Au52 2.68, Au49 2.69, Au53 2.69", "F67": "Au54 2.27"}, "bader_charges_e": {"Au54": 0.19, "Au58": 0.23, "Au65": 0.5, "F67": -0.63}, "work_function_eV": 6.84, "dipole_e_Å": -1.03, "other_bonds_since_the_reactants": "Au50–F69, Au57–F68, Au58–F68, Au61–F69 and Au63–F70 formed, and Au50–F70, Au56–F68, Au57–F69, Au58–F69, Au59–F67 and Au60–F68 parted"}, {"state": "the path's end", "is": "a minimum", "energy_eV": -0.64, "lengths_Å": {"Au65–F67": 1.97, "Au54–F67": 3.75, "Au58–F67": 4.09}, "bonded_neighbours_Å": {"Au54": "9 Au at 2.74 to 2.94", "Au58": "F68 2.27, 8 Au at 2.74 to 3.09", "Au65": "F66 1.96, F67 1.97, Au52 2.78, Au49 2.78", "F67": "Au65 1.97"}, "bader_charges_e": {"Au54": 0.02, "Au58": 0.18, "Au65": 0.69, "F67": -0.6}, "work_function_eV": 6.25, "dipole_e_Å": -0.64, "other_bonds_since_the_reactants": "Au50–F69, Au57–F68, Au58–F68, Au61–F69 and Au63–F70 formed, and Au50–F70, Au53–Au65, Au56–F68, Au57–F69, Au58–F69, Au59–F67 and Au60–F68 parted"}, {"state": "the surface after the step", "is": "a minimum", "bonded_neighbours_Å": {"Au54": "9 Au at 2.78 to 2.99", "Au58": "F69 2.37, Au59 2.79, Au54 2.79, Au42 2.83, Au63 2.87, Au53 2.88, Au41 2.94, Au46 2.94"}, "bader_charges_e": {"Au54": 0.01, "Au58": 0.14}, "work_function_eV": 5.95, "dipole_e_Å": -0.44}, {"state": "the leaving gas", "is": "a molecule of AuF₂", "lengths_Å": {"Au65–F67": 1.87}, "bonded_neighbours_Å": {"Au65": "F66 1.87, F67 1.87", "F67": "Au65 1.87"}, "bader_charges_e": {"Au65": 0.96, "F67": -0.48}, "moments_muB": {"molecule": 1.0, "Au65": 0.53, "F66": 0.24, "F67": 0.24}, "homo_lumo_gap_eV": {"r²SCAN+rVV10": 0.47}}]}, "structures": {"about": "Positions in Å of the reacting groups and the atoms that hold them, with the vacuum along +z. The minima and saddles are r²SCAN+rVV10's. The slab is periodic in its plane, so two bonded atoms may be printed a cell apart.", "the path's start": "Au49 -0.05 6.64 13.13; Au52 1.37 4.18 13.13; Au53 2.95 6.73 13.08; Au54 1.41 9.03 13.07; Au55 -0.02 11.72 12.94; Au58 4.24 9.30 13.03; Au59 3.03 11.84 13.10; Au65 1.50 5.90 15.19; F66 1.67 6.02 17.12; F67 1.55 10.80 14.50", "saddle 1": "Au49 -0.02 6.64 13.13; Au52 1.37 4.17 13.13; Au53 2.96 6.75 13.10; Au54 1.46 9.05 13.05; Au55 -0.02 11.71 12.94; Au58 4.36 9.23 13.03; Au59 3.04 11.78 13.08; Au65 1.50 5.87 15.20; F66 1.75 5.98 17.12; F67 1.56 10.79 14.51", "saddle 2": "Au49 -0.04 6.63 13.11; Au52 1.36 4.17 13.13; Au53 2.94 6.74 13.12; Au54 1.43 9.05 13.05; Au55 -0.10 11.74 12.94; Au58 4.29 9.23 13.08; Au59 2.99 11.78 13.09; Au65 1.45 5.87 15.20; F66 1.66 6.00 17.12; F67 1.42 10.83 14.49", "saddle 3": "Au49 -0.05 6.64 13.08; Au52 1.37 4.19 13.13; Au53 2.96 6.72 13.14; Au54 1.46 9.05 13.05; Au55 -0.04 11.88 12.98; Au58 4.28 9.23 13.09; Au59 3.00 11.77 13.09; Au65 1.41 5.90 15.19; F66 1.46 6.10 17.12; F67 1.40 10.83 14.49", "saddle 4": "Au49 -0.05 6.62 13.08; Au52 1.42 4.17 13.11; Au53 2.92 6.65 13.08; Au54 1.48 9.03 13.05; Au55 -0.01 11.89 13.05; Au58 4.28 9.25 13.04; Au59 2.98 11.80 13.12; Au65 1.42 5.86 15.19; F66 1.35 5.93 17.12; F67 1.46 10.73 14.54", "saddle 5": "Au49 -0.01 6.60 13.06; Au52 1.42 4.17 13.12; Au53 3.00 6.68 13.06; Au54 1.45 8.99 13.08; Au55 -0.15 11.81 13.08; Au58 4.24 9.32 13.05; Au59 3.00 11.83 13.09; Au65 1.51 5.92 15.16; F66 1.78 5.99 17.08; F67 1.37 10.83 14.49", "saddle 6": "Au49 -0.01 6.69 13.05; Au52 1.46 4.16 13.04; Au53 2.95 6.70 13.04; Au54 1.39 9.20 13.11; Au55 0.06 11.77 13.13; Au58 4.31 9.31 13.00; Au59 2.85 11.80 13.10; Au65 1.48 5.85 15.11; F66 1.54 5.76 17.05; F67 2.85 9.52 14.75", "saddle 7": "Au49 -0.10 6.73 12.97; Au52 1.43 4.07 13.02; Au53 2.95 6.59 13.08; Au54 1.37 9.30 13.11; Au55 0.03 11.78 13.14; Au58 4.17 9.32 13.04; Au59 2.81 11.78 13.13; Au65 1.31 5.80 15.06; F66 0.09 4.97 16.37; F67 2.29 8.13 14.83", "the path's end": "Au49 -0.02 6.74 13.03; Au52 1.47 4.16 13.02; Au53 2.92 6.72 13.05; Au54 1.44 9.23 13.11; Au55 0.05 11.75 13.15; Au58 4.18 9.32 13.09; Au59 2.81 11.75 13.14; Au65 0.73 5.44 15.37; F66 -0.97 4.46 15.45; F67 2.44 6.42 15.38"}, "notes_on_the_results": {"doubts": ["By intermediate 2, Au61–F69 formed too. The equation doesn't show that, and the energies include it."]}, "run_times": ["search for an adatom's site with the learned potential PET-MAD and D3(BJ), 2 runs (70 atoms): 383 to 557 s each on 16 vCPUs (AMD EPYC, Intel Xeon).", "r²SCAN+rVV10 relaxation, with the learned potential PET-MAD choosing the steps, 13 runs (67 to 70 atoms): 244 to 1,127 s each on 16 vCPUs (AMD EPYC, AMD EPYC 9755, AMD EPYC 9R45, Intel Xeon, Intel Xeon 6975P-C).", "r²SCAN+rVV10 single point, with a search for lower electronic states, 28 runs (67 to 70 atoms): 630 to 2,957 s each on 16 vCPUs (AMD EPYC, AMD EPYC 9755, Intel Xeon, Intel Xeon 6975P-C, Intel Xeon Platinum 8375C).", "a run of the DFT code that needed more memory, 3 runs (70 atoms): 1,043 to 1,717 s each on 16 vCPUs (AMD EPYC 9755, Intel Xeon, Intel Xeon 6975P-C).", "r²SCAN+rVV10 single point, with a search for lower electronic states, 3 runs (70 atoms): 827 to 1,102 s each on 32 vCPUs (AMD EPYC 9755, Intel Xeon).", "r²SCAN+rVV10 relaxations of a molecule in the DFT code, from several shapes and spins (3 atoms): 2,600 s on 8 vCPUs (Intel Xeon).", "starts for a second search with the learned potential PET-MAD and D3(BJ), 2 runs (70 atoms): 331 to 347 s each on 8 vCPUs (AMD EPYC).", "searches for saddles and their ends with a learned potential, and not DFT, 7 runs (70 atoms): 23 to 62 s each on one shared H100.", "single points on a second search's paths with the learned potential PET-MAD and D3(BJ), 2 runs (70 atoms): 56 to 58 s each on 4 vCPUs (AMD EPYC).", "search for the step's paths with the learned potential PET-MAD and D3(BJ), 2 runs (70 atoms): 1,141 to 2,009 s each on 16 vCPUs (AMD EPYC).", "r²SCAN+rVV10 search for saddles and their ends in the DFT code, with the learned potential PET-MAD choosing the steps, 2 runs (70 atoms): 12,361 to 17,333 s each on 16 vCPUs (AMD EPYC, Intel Xeon).", "relaxations with the learned potential PET-MAD and D3(BJ) (67 atoms): 599 s on 8 vCPUs (AMD EPYC).", "r²SCAN+rVV10 relaxation of a molecule in the DFT code, with the learned potential PET-MAD choosing the steps, 2 runs (3 atoms): 369 to 755 s each on 8 vCPUs (Intel Xeon).", "r²SCAN+rVV10 single point of a molecule in the DFT code, with a search for lower electronic states, 2 runs (3 atoms): 55 to 416 s each on 8 vCPUs (Intel Xeon).", "rev-vdW-DF2 single point of a molecule in the DFT code, with a search for lower electronic states (3 atoms): 151 s on 8 vCPUs (Intel Xeon).", "RPBE single point of a molecule in the DFT code, with a search for lower electronic states (3 atoms): 67 s on 8 vCPUs (Intel Xeon).", "rev-vdW-DF2 single point, with a search for lower electronic states, 2 runs (70 atoms): 900 to 997 s each on 16 vCPUs (AMD EPYC 9755).", "RPBE single point, with a search for lower electronic states, 2 runs (70 atoms): 921 to 1,686 s each on 16 vCPUs (AMD EPYC 9755).", "rev-vdW-DF2 single points on 4 structures in the DFT code, with a search for lower electronic states (70 atoms): 4,066 s on 16 vCPUs (AMD EPYC 9755).", "RPBE single points on 4 structures in the DFT code, with a search for lower electronic states (70 atoms): 3,860 s on 16 vCPUs (AMD EPYC 9755).", "r²SCAN+rVV10 force constants by finite differences in the DFT code, 7 runs (67 to 70 atoms): 3,272 to 7,170 s each on 16 vCPUs (AMD EPYC, AMD EPYC 9755, Intel Xeon).", "r²SCAN+rVV10 force constants by finite differences in the DFT code (3 atoms): 718 s on 8 vCPUs (Intel Xeon).", "relaxations with a learned potential, and not DFT (70 atoms): 1 s on one shared H100.", "r²SCAN+rVV10 rough relaxation of a proposed saddle across its mode in the DFT code, with the learned potential PET-MAD choosing the steps, 6 runs (70 atoms): 284 to 357 s each on 16 vCPUs (AMD EPYC 9755).", "r²SCAN+rVV10 rough relaxation of a proposed minimum in the DFT code, with the learned potential PET-MAD choosing the steps, 5 runs (70 atoms): 306 to 644 s each on 16 vCPUs (AMD EPYC 9755).", "rev-vdW-DF2 single points on 8 structures in the DFT code, with a search for lower electronic states (70 atoms): 7,687 s on 16 vCPUs (AMD EPYC 9755).", "RPBE single points on 8 structures in the DFT code, with a search for lower electronic states (70 atoms): 7,108 s on 16 vCPUs (AMD EPYC 9755)."]}